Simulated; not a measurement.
{"formula": "CaWO4", "space_group": "I4_1/a", "property": "the optical frequencies, with the atoms that move in each", "method": {"name": "lattice dynamics at Γ, starting from the crystal as relaxed in rVV10", "program": "VASP 6.6.1", "run_in": "rVV10", "as_run": ["VASP calculated the vibrations at Γ from displacements in rVV10, for the relaxed crystal."], "in_general": "The harmonic frequencies at the zone centre of the primitive cell are calculated in the ground state's own method and magnetic order, for a metal or an insulator. They leave out the longitudinal shift, anharmonicity and the rest of the zone, so they can't show that a crystal is stable. Against 15 or more crystals' measurements, r²SCAN's and HSE06's highest frequency was typically 2 or 3% off, more if soft. Our DFT code gives the force constants, or VASP the forces on displaced atoms, from which our own scripts take them. The scripts impose the crystal's symmetry and the acoustic sum rule, and find the modes."}, "notes": ["VASP calculated the vibrations at Γ from displacements in rVV10, for the relaxed crystal."], "structure": {"origin_choice": 2, "cell": {"a": 5.278, "c": 11.414}, "sites": [["Ca", "4a", 0, 0.25, 0.125], ["W", "4b", 0, 0.25, 0.625], ["O", "16f", 0.1544, 0.0064, 0.7116]], "relaxed_in": "rVV10", "starting_structure": "a measured one from the Crystallography Open Database"}, "values": {"lowest_optical_vibration_at_Γ_in_cm⁻¹": 85, "highest_vibration_at_Γ_without_the_longitudinal_shift_in_cm⁻¹": 879}, "notes_on_the_results": {"notes": ["Optical vibrations at Γ in cm⁻¹, each with the element that has the largest share of its kinetic energy: 85 (84% W), 116 (×2, 81% W), 139 (×2, 95% O), 171 (54% Ca), 192 (×2, 92% Ca), 198 (×2, 82% Ca), 208 (100% O), 220 (93% Ca), 229 (69% O), 262 (100% O), 269 (×2, 92% O), 294 (×2, 90% O), 317 (100% O), 321 (94% O), 384 (97% O), 392 (×2, 97% O), 421 (97% O), 427 (100% O), 752 (91% O), 760 (×2, 88% O), 768 (×2, 89% O), 804 (88% O), 875 (100% O), 879 (100% O). In a polar crystal these are the transverse frequencies.", "Each element's frequency in cm⁻¹, if one of its atoms moved in every primitive cell, all in step, with the other atoms held, as a root mean square over sites and directions: Ca 199, W 283 and O 507. The root mean square of all the frequencies at Γ, with the three acoustic ones as zero, is 437 cm⁻¹."]}, "run_times": {"this_calculation": ["VASP, rVV10 forces in one displaced cell for Γ phonons, 10 runs (12 atoms, 75 k-points): 2.4 to 5.0 min each on 16 vCPUs, summing to 35 min."]}}